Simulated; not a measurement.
{"material": "amorphous Sb₅₆Te₂₉Se₁₅", "family": "selector and phase-change alloys", "design": {"base": "Sb", "second": "Te", "second_percent": 29, "third": "Se", "third_percent": 15, "fourth": null, "fourth_percent": 0}, "nominal_atomic_percent": {"Sb": 56.0, "Se": 15.0, "Te": 29.0}, "method": "One cell of this glass, which learned potentials quenched from the melt and DFT then relaxed. One cell's values scatter about the glass's. The melts were cooled under a load, which was chosen to bring six trial glasses near their measured densities. So fast a quench leaves more disorder than a real glass has, and the composition may really crystallise or unmix. The cells were relaxed in r²SCAN+rVV10 at one k-point, without spin, first by VASP and then more tightly by our DFT code, which moved this cell's atoms by up to 0.59 Å. The density, the neighbours, the spectrum and HSE06's levels are our DFT code's, of the cells as it left them. The moduli, the formation energy and any dielectric constant are VASP's, of the cells as VASP had left them. A cell counts as relaxed if no force is over 0.15 eV/Å. A learned potential proposes how the ions follow a strain or a field, and directions in which it slides are pinned. That can leave one cell's modulus a fifth too high. The moduli are Voigt's averages, an upper bound. Neighbours are counted within 0.4 Å of the sum of their covalent radii but not across four-membered rings, and their means are over the atoms. The mean bond length averages each kind of bond's median. The formation energy is from the elements' crystals and molecules, whose runs had their own cutoff and k-meshes, with no correction. The electrons' responses are plain r²SCAN's. The spectrum is our DFT code's, of independent electrons on a 2×2×2 mesh, with the empty bands raised by HSE06's shift. Tauc's line is fitted where α is 100,000 to 400,000 per cm. The index is at 1550 nm, from that spectrum alone. The index leaves out the defects' absorption, below the Tauc gap or under 0.25 eV in r²SCAN. A nearly gapless cell's index can be a fifth from the others'. In plain r²SCAN this cell's gap is 0.50 eV at Γ, but 0.31 eV on the spectrum's mesh, so a gap at Γ overstates its band gap.", "check_against_measurements": {"summary": "Against measurements on chalcogenide films and glasses, this method's mean error, and its root-mean-square error in a change, were: density 3% low and 4% (32 cases, and 1 with no value); Young's modulus 14% low and 20% (32 cases); index 7% high and 11% (18 cases); dielectric constant κ 4% high and 24% (8 cases, and 2 with no value); Tauc gap 22% low and 29% (27 cases). Over amorphous materials of all sorts, they were 1% high and 2% for 50 bond lengths, and 1% high and 13% for 53 coordination numbers. Between like materials the Tauc gap did no better than predicting no change. There were too few cases to judge dielectric constant κ. No formation energy or thermal conductivity was compared. The check didn't have our DFT code's relaxation, spectra and levels, so the errors with those are untested.", "properties": {"density": {"bar": "met", "least_change_taken_as_resolved": "10%"}, "Young's modulus": {"bar": "missed, with an error in a change of 20%, against a bar of 13% and 44% for predicting no change", "least_change_taken_as_resolved": "22%"}, "refractive index": {"bar": "missed, with an error in a change of 11%, against a bar of 3.5% and 22% for predicting no change", "least_change_taken_as_resolved": "13%"}, "mean bond length": {"bar": "missed, with an error in a change of 2.7% among films, against a bar of 2% and 22% for predicting no change", "least_change_taken_as_resolved": "4%"}, "mean coordination number": {"bar": "missed, with an error in a change of 13% (15% among films), against a bar of 10% and 69% for predicting no change", "least_change_taken_as_resolved": "17%"}}, "failed": {"Tauc gap, between like materials": "an error in a change of 29%, against a bar of 9% and 24% for predicting no change"}}, "atoms_in_the_cell": {"Sb": 56, "Se": 15, "Te": 29}, "density_g_per_cm3": 5.857, "youngs_modulus_gpa": null, "mean_coordination": 2.8, "mean_bond_length_angstrom": 2.844, "formation_energy_ev_per_atom": -0.004, "refractive_index": 5.403, "tauc_gap_ev": 0.5, "bulk_modulus_gpa": null, "shear_modulus_gpa": null, "hse06_gap_between_levels_at_gamma_ev": 0.681, "failures": ["It gave no response to a field. The electrons didn't reach self-consistency."], "structure_from_the_learned_potential": {"cubic_cell_side_angstrom": 14.675, "positions_angstrom": {"Sb": [[2.209, 2.026, 8.077], [0.671, 13.204, 10.366], [13.17, 6.214, 5.955], [7.942, 1.709, 4.316], [10.973, 4.187, 11.813], [3.231, 14.443, 9.648], [10.56, 2.718, 1.072], [9.872, 0.297, 11.242], [5.523, 14.067, 4.26], [13.764, 1.799, 4.976], [7.829, 8.769, 12.53], [3.816, 13.64, 13.879], [8.03, 9.695, 2.029], [11.328, 10.45, 4.014], [0.343, 5.466, 3.713], [0.128, 7.942, 10.587], [3.174, 0.416, 5.512], [4.324, 7.259, 2.507], [8.34, 10.898, 10.609], [8.129, 5.346, 2.538], [14.092, 3.096, 14.372], [7.214, 6.715, 8.111], [11.997, 3.607, 6.38], [6.186, 12.61, 6.693], [11.208, 10.586, 11.285], [12.342, 10.623, 1.246], [12.399, 7.285, 8.982], [4.406, 5.481, 13.257], [12.557, 0.976, 9.474], [14.585, 0.438, 7.371], [11.352, 9.587, 7.514], [11.835, 7.393, 13.739], [1.059, 9.363, 3.208], [3.872, 6.391, 9.635], [8.073, 2.457, 7.196], [10.442, 7.176, 5.576], [11.257, 0.3, 4.539], [1.161, 7.381, 14.414], [7.586, 14.097, 12.966], [12.066, 12.065, 8.985], [1.123, 13.807, 3.84], [4.894, 5.43, 5.378], [3.287, 10.661, 4.807], [0.204, 12.278, 6.162], [10.313, 12.602, 0.67], [6.18, 1.605, 11.663], [3.375, 12.347, 7.286], [9.448, 13.399, 8.785], [14.584, 13.702, 14.417], [5.304, 1.162, 0.962], [2.662, 2.498, 3.631], [0.823, 3.836, 10.017], [3.322, 1.196, 12.189], [5.345, 10.092, 13.388], [3.549, 12.548, 2.737], [3.426, 10.396, 9.474]], "Se": [[1.813, 0.459, 0.697], [9.944, 3.419, 3.932], [2.025, 7.311, 4.523], [12.84, 3.935, 1.783], [3.022, 9.031, 1.093], [10.462, 0.808, 7.438], [12.857, 3.563, 8.992], [9.658, 9.8, 14.499], [14.635, 11.879, 1.71], [12.178, 12.637, 5.376], [1.959, 4.015, 5.586], [9.07, 11.873, 3.264], [11.827, 1.989, 13.382], [3.429, 4.073, 11.193], [7.331, 6.39, 4.791]], "Te": [[3.05, 8.058, 11.843], [6.735, 6.465, 10.9], [2.562, 4.929, 0.722], [5.424, 12.339, 11.577], [5.648, 9.221, 4.287], [6.379, 11.651, 0.837], [5.448, 3.363, 3.438], [9.658, 5.287, 7.761], [8.763, 3.027, 10.445], [13.809, 9.453, 12.939], [1.273, 6.086, 8.28], [11.677, 12.977, 12.665], [0.629, 10.166, 8.954], [9.6, 5.177, 14.066], [6.317, 0.337, 8.229], [5.532, 4.113, 7.789], [13.889, 5.514, 12.759], [4.516, 8.559, 7.677], [1.579, 11.95, 12.757], [10.531, 7.196, 11.123], [6.285, 3.282, 13.978], [6.526, 7.118, 0.62], [13.89, 9.502, 5.462], [13.841, 7.497, 1.824], [12.002, 0.125, 1.744], [8.042, 0.57, 1.096], [10.355, 7.094, 2.651], [8.542, 9.521, 8.165], [0.016, 1.063, 11.6]]}}, "structure_relaxed_by_dft": {"cubic_cell_side_angstrom": 14.915, "positions_angstrom": {"Sb": [[2.072, 1.827, 8.337], [0.707, 13.351, 10.803], [13.39, 5.922, 6.081], [8.928, 1.448, 4.173], [11.138, 4.357, 11.859], [3.2, 14.595, 10.024], [10.759, 2.989, 0.935], [9.971, 0.57, 11.517], [5.631, 14.217, 3.824], [13.727, 1.718, 4.962], [7.854, 8.86, 12.767], [3.784, 14.065, 14.458], [8.092, 9.725, 1.979], [11.618, 10.313, 3.808], [0.309, 5.55, 3.787], [0.277, 8.26, 10.778], [3.528, 0.543, 5.362], [4.507, 7.589, 2.763], [8.181, 11.14, 11.01], [8.186, 5.354, 2.681], [14.357, 3.332, 14.603], [7.215, 7.081, 8.088], [11.91, 3.484, 6.478], [6.922, 12.957, 6.117], [11.047, 10.926, 11.71], [12.565, 10.806, 1.073], [12.709, 7.872, 9.124], [4.209, 5.505, 13.321], [12.684, 0.898, 9.776], [14.589, 0.415, 7.454], [11.433, 10.11, 7.798], [12.046, 7.639, 13.801], [0.939, 9.44, 3.305], [3.812, 6.269, 9.579], [8.676, 2.095, 7.004], [10.886, 7.445, 5.701], [11.438, 14.876, 4.462], [1.128, 7.564, 14.586], [7.568, 14.316, 12.883], [12.09, 12.366, 9.478], [1.329, 14.017, 4.131], [4.771, 5.461, 5.42], [3.432, 10.738, 5.088], [1.127, 12.851, 6.771], [10.435, 12.731, 0.774], [6.063, 1.622, 11.724], [4.322, 12.371, 7.309], [9.499, 13.662, 9.261], [14.692, 13.986, 14.817], [5.516, 1.339, 1.017], [2.926, 2.558, 3.439], [0.738, 3.709, 10.183], [3.323, 1.186, 12.494], [5.355, 10.072, 13.837], [3.523, 12.522, 2.875], [4.352, 10.268, 9.414]], "Se": [[1.68, 0.489, 0.932], [10.178, 3.716, 3.94], [1.591, 7.531, 4.942], [13.061, 3.991, 1.819], [2.896, 9.218, 1.439], [10.619, 0.371, 7.525], [12.99, 3.455, 9.054], [9.72, 9.91, 14.725], [14.692, 12.133, 1.802], [12.67, 12.321, 5.15], [1.994, 3.971, 5.398], [9.33, 11.527, 3.594], [12.089, 2.208, 13.682], [3.387, 3.995, 11.232], [7.187, 6.528, 4.741]], "Te": [[3.023, 8.077, 12.29], [6.805, 6.767, 10.858], [2.404, 5.032, 0.571], [4.936, 12.298, 12.093], [5.874, 9.566, 4.35], [6.527, 11.805, 0.853], [5.627, 3.443, 3.613], [9.787, 5.737, 7.693], [8.968, 3.143, 10.451], [14.052, 9.683, 13.019], [1.24, 5.873, 8.362], [11.65, 13.274, 13.129], [1.44, 10.499, 9.36], [9.795, 5.342, 14.148], [6.593, 0.352, 7.763], [5.614, 4.48, 7.98], [14.163, 5.796, 12.976], [4.214, 8.265, 7.424], [1.544, 12.302, 13.282], [10.799, 7.327, 11.14], [6.254, 3.289, 14.007], [6.381, 7.21, 0.7], [14.323, 10.591, 6.331], [13.98, 7.712, 1.971], [12.007, 0.196, 1.704], [8.134, 0.478, 0.574], [10.399, 7.157, 2.803], [8.566, 9.922, 8.485], [14.653, 0.996, 11.895]]}}, "structure_as_vasp_had_left_it": {"cubic_cell_side_angstrom": 14.901, "positions_angstrom": {"Sb": [[2.093, 1.764, 8.331], [0.695, 13.26, 10.816], [13.532, 5.898, 6.072], [8.52, 1.449, 4.224], [11.134, 4.319, 11.828], [3.197, 14.513, 10.025], [10.691, 2.91, 0.97], [9.994, 0.514, 11.526], [5.645, 14.134, 3.874], [13.814, 1.729, 5.023], [7.91, 8.872, 12.697], [3.805, 14.034, 14.442], [8.045, 9.809, 1.976], [11.409, 10.699, 3.986], [0.401, 5.489, 3.739], [0.248, 8.258, 10.845], [3.529, 0.457, 5.429], [4.475, 7.564, 2.659], [8.22, 11.18, 10.966], [8.261, 5.347, 2.676], [14.273, 3.3, 14.673], [7.264, 7.167, 8.073], [12.036, 3.497, 6.586], [6.864, 12.894, 6.221], [11.121, 10.904, 11.565], [12.505, 10.802, 1.231], [12.771, 7.971, 9.038], [4.283, 5.505, 13.324], [12.681, 0.903, 9.77], [14.603, 0.307, 7.469], [11.425, 10.148, 7.626], [12.01, 7.575, 13.778], [0.94, 9.436, 3.354], [3.859, 6.269, 9.568], [8.472, 2.157, 7.091], [11.023, 7.397, 5.687], [11.334, 0.21, 4.432], [1.142, 7.558, 14.642], [7.574, 14.233, 12.89], [12.138, 12.38, 9.337], [1.289, 13.993, 4.128], [4.861, 5.467, 5.412], [3.393, 10.723, 5.098], [0.974, 12.577, 6.648], [10.364, 12.671, 0.654], [6.092, 1.578, 11.727], [4.215, 12.35, 7.356], [9.534, 13.674, 9.197], [14.698, 13.947, 14.836], [5.485, 1.31, 1.014], [3.031, 2.487, 3.486], [0.849, 3.687, 10.224], [3.327, 1.166, 12.477], [5.347, 9.974, 13.752], [3.486, 12.508, 2.876], [4.329, 10.25, 9.459]], "Se": [[1.718, 0.47, 0.941], [10.023, 3.585, 3.956], [1.733, 7.461, 4.863], [12.944, 4.026, 1.861], [2.9, 9.237, 1.366], [10.547, 0.543, 7.514], [13.054, 3.481, 9.089], [9.725, 9.956, 14.722], [14.658, 12.148, 1.893], [12.398, 12.841, 5.145], [2.052, 3.935, 5.405], [9.126, 11.886, 3.407], [12.065, 2.17, 13.693], [3.478, 3.971, 11.201], [7.236, 6.572, 4.709]], "Te": [[2.984, 8.027, 12.286], [6.85, 6.789, 10.836], [2.502, 5.03, 0.601], [4.922, 12.257, 12.029], [5.828, 9.53, 4.314], [6.429, 11.774, 0.768], [5.76, 3.388, 3.652], [9.83, 5.733, 7.614], [8.913, 3.116, 10.478], [14.042, 9.668, 13.109], [1.283, 5.864, 8.386], [11.733, 13.229, 13.034], [1.411, 10.451, 9.362], [9.764, 5.333, 14.077], [6.515, 0.297, 7.904], [5.642, 4.474, 7.97], [14.146, 5.738, 13.02], [4.271, 8.255, 7.408], [1.563, 12.248, 13.31], [10.865, 7.298, 11.049], [6.298, 3.257, 14.014], [6.438, 7.29, 0.634], [14.14, 10.369, 6.001], [13.958, 7.701, 2.051], [11.966, 0.214, 1.688], [8.11, 0.409, 0.619], [10.437, 7.159, 2.807], [8.502, 9.96, 8.424], [14.645, 0.965, 11.89]]}}, "notes_on_the_results": {"why_null": "Values of youngs_modulus_gpa, bulk_modulus_gpa and shear_modulus_gpa that aren't known to be sound are left out."}, "run_times": ["melt and quench on a learned NEP in LAMMPS, and an anneal on PET-MAD-S 1.6, 6 runs (100 atoms): 879 to 1,200 s each on 4 vCPUs (AMD EPYC, Intel Xeon).", "r²SCAN+rVV10 relaxation in our DFT code, 6 runs (100 atoms): 94 to 240 s each on 8 vCPUs (AMD EPYC).", "r²SCAN optical spectrum and HSE06 levels in our DFT code, 6 runs (100 atoms): 135 to 349 s each on 16 vCPUs (AMD EPYC, Intel Xeon)."]}